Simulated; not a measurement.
{"material": "amorphous Ca₅₄Ti₂₁Zr₁₈Ni₇", "nominal_atomic_percent": {"Ca": 54.0, "Ni": 7.0, "Ti": 21.0, "Zr": 18.0}, "how_its_cells_were_made": "The learned potential PET-MAD-S 1.6 cooled 6 melts of about 100 atoms (starting temperature 1800 to 2200 K) at 20 to 24 K/ps, with its pressure corrected to DFT's, to 45% of their starting temperature, and then to 300 K in a few ps. VASP, in r²SCAN at one k-point, without spin, then relaxed each glass's atoms and volume at 0 K. So fast a quench leaves more disorder than a real glass has, and the composition may really crystallise or unmix.", "caution": "Some of these results are doubtful; see the notes after them.", "cell": "Number 1 of 6. One cell's values scatter about the glass's.", "atoms_in_the_cell": {"Ca": 54, "Ni": 7, "Ti": 21, "Zr": 18}, "structure": {"method": "A learned potential's quench, relaxed in r²SCAN by VASP.", "cubic_cell_side_angstrom": 14.65, "positions_angstrom": {"Ca": [[8.81, 14.26, 0.75], [9.67, 2.6, 9.57], [12.29, 14.06, 2.62], [10.8, 14.63, 12.13], [5.0, 10.9, 3.37], [5.1, 5.33, 0.12], [13.63, 5.54, 1.87], [8.55, 3.14, 14.36], [4.89, 12.07, 10.64], [11.37, 8.01, 14.64], [6.53, 2.0, 7.63], [5.46, 12.55, 0.03], [3.12, 0.05, 12.38], [4.64, 9.03, 14.28], [6.36, 4.14, 11.52], [11.33, 10.62, 3.33], [4.63, 9.03, 6.82], [10.81, 2.89, 3.14], [12.27, 2.52, 14.59], [4.71, 0.07, 4.52], [13.25, 2.83, 10.97], [8.12, 6.02, 2.08], [9.54, 4.6, 5.99], [4.84, 5.65, 8.62], [8.77, 9.67, 9.05], [11.57, 11.72, 14.47], [8.19, 9.89, 1.35], [2.81, 6.39, 12.01], [8.04, 7.49, 12.83], [8.32, 12.72, 4.02], [3.18, 14.45, 8.29], [2.99, 3.22, 6.52], [14.47, 14.38, 13.55], [11.52, 10.19, 11.42], [3.67, 3.39, 2.94], [9.89, 0.58, 6.04], [6.31, 12.28, 7.07], [3.97, 7.34, 3.15], [11.13, 7.12, 3.85], [5.33, 8.64, 10.55], [2.62, 3.18, 10.33], [0.17, 1.93, 2.76], [5.25, 1.56, 0.28], [1.7, 3.28, 14.17], [6.96, 0.44, 11.68], [8.06, 8.75, 5.28], [13.98, 5.87, 13.14], [10.57, 4.97, 12.17], [7.29, 2.33, 3.42], [8.15, 11.4, 12.49], [9.22, 13.3, 9.08], [8.7, 6.15, 9.06], [5.98, 5.35, 5.28], [2.42, 13.75, 1.77]], "Ni": [[12.36, 9.33, 8.82], [0.27, 2.68, 5.57], [12.18, 5.73, 6.28], [1.17, 9.12, 7.18], [2.02, 5.56, 8.61], [1.9, 8.79, 13.33], [1.15, 7.39, 3.26]], "Ti": [[2.18, 10.11, 11.02], [14.12, 7.53, 8.06], [14.52, 9.36, 14.25], [0.56, 11.69, 6.64], [0.1, 4.98, 7.07], [0.53, 0.53, 10.21], [12.29, 5.1, 8.59], [1.52, 7.41, 0.78], [12.13, 3.03, 7.19], [13.41, 13.3, 10.67], [14.06, 7.08, 5.29], [13.09, 1.18, 5.67], [0.04, 13.65, 8.14], [14.43, 11.23, 12.18], [14.56, 11.72, 0.79], [13.17, 4.19, 4.86], [0.09, 5.67, 9.92], [1.33, 12.57, 10.4], [2.05, 8.03, 9.21], [0.02, 10.33, 9.29], [2.53, 10.87, 8.37]], "Zr": [[0.17, 2.22, 8.06], [0.05, 8.29, 11.35], [12.34, 0.41, 8.5], [0.39, 11.94, 3.77], [11.28, 7.94, 7.09], [13.28, 9.97, 6.09], [14.1, 9.03, 2.46], [10.38, 10.98, 6.49], [12.1, 7.19, 10.23], [12.32, 11.91, 8.56], [2.95, 12.15, 5.62], [2.02, 10.16, 1.71], [12.62, 13.03, 5.89], [2.2, 6.81, 6.33], [1.11, 5.02, 4.23], [2.18, 11.36, 13.66], [1.74, 9.44, 4.73], [1.04, 14.58, 5.46]]}}, "density": {"method": "The volume that VASP's r²SCAN gave after the learned potential's quench.", "known_error": "Against 31 measured amorphous metals it was 3% high on average, and its root-mean-square error in a change was 9%.", "g_per_cm3": 2.76}, "resistivity": {"method": "Calculated by the Kubo–Greenwood formula, in r²SCAN without spin, by our plane-wave PAW DFT code, at 500 eV on a shifted 3×3×3 mesh. The formula's delta function is broadened to a half-width of 0.1 eV at 1/e of its height. The conductivity is averaged over the axes. The structure is VASP's relaxed one, with no thermal motion, so the temperature enters only by the Fermi function. Spin–orbit coupling, localisation beyond the cell, and a real sample's impurities, voids and surfaces are left out.", "known_error": "It narrowly missed our bar on 93 measured amorphous metals with under 40% of Mn, Fe and Co. It was about 10% low on average, and the root-mean-square error of the logarithm was 26% (32% among films), against 53% for one constant. By a split made afterwards, the 71 that are based on transition metals give 21% against 28%, with 83% of clearly different pairs in the right order, where our bar is 85%. All ten that measure over 300 µΩ cm came out at 0.4 to 0.7 of that. Only one of the 93 held nitrogen, and none was a boride or phosphide of an early transition metal.", "at_300_k_microohm_cm": 160.0, "at_other_broadenings_microohm_cm": {"0.05 eV": 163.0, "0.2 eV": 163.0, "0.4 eV": 179.0}, "notes_on_the_results": {"cautions": ["Among the checked alloys that were calculated at 100 to 200 µΩ cm, one constant did as well as this method (22%), so a small difference from another such alloy may not be real."]}}, "density_of_states": {"method": "Our sums over the same levels, in r²SCAN without spin, by our plane-wave PAW DFT code, each broadened by exp(−x²/s²) with s = 0.15 eV, and counting both spins.", "known_error": "It wasn't checked against measurements. A measured Sommerfeld coefficient is larger than the bare one, by the electrons' coupling to vibrations and spins.", "at_the_fermi_level_per_ev_and_atom": 1.2}, "notes_on_the_results": {"caution": ["Some or all of this alloy's cells have partly unmixed, into domains about as wide as a cell. So the values can depend on the cell's size, and needn't be a uniform glass's."]}, "run_times": ["r²SCAN ground state and Kubo–Greenwood sums in our DFT code (100 atoms): 775 s on 16 vCPUs (AMD EPYC)."]}